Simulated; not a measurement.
{"material": "amorphous SiO₂/largely crystalline HfO₂ with an oxide layer of Ra", "family": "dipole layers between amorphous silica and largely crystalline hafnia", "design": {"dopant": "Ra", "codopant": null, "share": 50}, "added_cations_1e14_per_cm2": {"Ra": 7.26}, "method": "Learned potentials made this structure. NEP89 quenched the two films, and PET-MAD relaxed them, and then, with every mass set to 25 u, melted the middle of the stack at 5000 K, held it at 3200 K for 4.5 ps, cooled it to 1400 K in 9 ps and then to 100 K, and relaxed it. r²SCAN at 500 eV (PAW, Γ point, dipole correction) then relaxed it for up to 12 steps, towards 0.12 eV/Å. Atoms tagged 0 stayed where the potentials put them, and those tagged 2 moved as one body. The undoped stacks' and crystalline oxides' values were calculated beforehand in the DFT code, with the same PAW files. A threshold shift is the vacuum step of a blank, which is the same stack with a layer of HfO₂, less this stack's.", "check_against_measurements": "This method missed its check: for six elements, differences between mean shifts were 0.32 V off, where 0.25 was allowed and predicting no change gives 0.44. That supports a large change's direction, and not its size. The other quantities are unchecked. No measured shift was compared for Ra.", "limits": "There is no silicon channel, gate metal or fixed charge, and the layer was put at the interface by hand. The potentials have no explicit long-range electrostatics. PET-MAD's energies favour large dipoles more than r²SCAN's do, so it probably exaggerates differences between layers. The slab's free faces can set its gap. The melt's height is fixed by an assumed volume for each oxide, which the added thickness mostly repeats.", "note": "This is one small glass. Its step scatters from glass to glass by 0.6 to 1.2 V, depending on the layer, so only the mean of many is a prediction. A state's shares are as the DFT code divides it among the atoms, and another division would give other shares.", "zero_of_the_shifts": "The blank only adds HfO₂ to HfO₂, which should shift nothing, yet its vacuum step lies 0.26 ± 0.05 V from that of the stack with no layer, for an unknown cause. So the zero of these shifts is unsure by about that much, and those from the blank were mostly more negative than the measured ones.", "threshold_shift_of_all_cells_V": {"mean": -1.057, "standard_error": 0.083, "cells": 127, "mean_from_the_stack_with_no_layer": -0.793}, "r2SCAN": {"vacuum_step_hafnia_less_silica_eV": 0.826, "slab_gap_eV": 2.918, "highest_filled_state_shares": {"Si": 0.0, "O": 0.93, "Hf": 0.03, "Ra": 0.04}, "lowest_empty_state_shares": {"Si": 0.18, "O": 0.7, "Hf": 0.0, "Ra": 0.11}, "threshold_shift_V": -3.228, "largest_force_left_eV_per_angstrom": 0.115, "dopants": {"Ra": {"effective_coordination_number": 5.5, "oxygen_bond_angstrom": 2.775, "share_of_its_oxygens_on_Si": 0.36, "share_of_its_oxygens_on_Hf": 0.79}}, "Si_O_Si_bridges": 43, "oxygens_on_one_Si": 10, "O_O_bonds": 0}, "structure_from_the_learned_potentials": {"cell_angstrom": [10.5, 10.5, 30.0], "elements": "Si O O O O O Si Si Si O O Si O O O O Si O Si O O Si Si O O O Si O O Si O O Si Si O Si O Si O O Si Si Si O O O O O Si O O O O O O O O O Si O O O Si O Si O Si O O O Si O Hf Hf Hf O O O O O O O O O O O O Hf Hf Hf O O Hf Hf Hf O Hf Hf O Hf Hf O O O O O Hf O O O Hf Hf O Hf O O O Hf O Hf O O O O O O O O Hf O O O O O O Hf Hf Hf O Hf O O O O O O Ra Ra Ra O O Ra O Ra O Ra O O Ra Ra", "tags": "1110001011101001010110000001010001111000110010010101001010110110100101012222112221122111111211222121212111221111211122122111122222122121222111221111111111111111", "positions_angstrom": [[9.867, 6.285, 10.99], [9.082, 5.33, 9.867], [5.868, 9.156, 10.146], [1.648, 9.165, 5.619], [3.771, 7.743, 5.241], [7.476, 1.032, 5.882], [2.033, 2.496, 13.255], [8.667, 5.42, 8.295], [9.471, 9.737, 15.846], [2.442, 0.924, 13.109], [5.799, 4.49, 12.708], [5.131, 8.196, 6.028], [4.615, 0.141, 14.422], [7.151, 5.95, 8.175], [3.136, 3.356, 7.184], [7.195, 8.367, 13.765], [9.757, 3.975, 6.272], [10.081, 8.23, 16.196], [4.71, 3.02, 7.156], [4.704, 2.562, 11.287], [1.942, 4.28, 9.378], [0.182, 9.459, 6.235], [2.316, 7.725, 5.937], [6.136, 0.165, 7.904], [9.752, 8.157, 5.897], [8.655, 4.036, 7.461], [6.038, 0.501, 6.344], [3.987, 9.486, 12.02], [9.465, 2.635, 5.467], [1.911, 4.483, 10.972], [4.958, 1.707, 6.218], [1.26, 6.576, 5.518], [10.224, 6.617, 6.082], [4.27, 9.431, 10.439], [1.001, 2.935, 14.36], [5.077, 1.748, 9.954], [7.886, 9.938, 16.135], [5.891, 5.716, 7.186], [1.317, 1.88, 8.486], [0.708, 3.971, 6.99], [6.788, 10.235, 9.311], [4.428, 3.845, 12.258], [0.189, 0.71, 8.644], [9.818, 6.382, 7.654], [8.625, 9.484, 11.78], [0.458, 9.828, 7.81], [9.933, 0.17, 5.519], [6.599, 1.131, 10.176], [9.016, 1.282, 6.235], [1.52, 3.122, 11.779], [6.062, 6.858, 6.012], [4.05, 0.448, 9.826], [9.345, 1.273, 7.856], [4.539, 5.926, 8.078], [3.606, 8.029, 9.843], [2.402, 7.455, 7.547], [10.004, 7.82, 10.366], [9.585, 5.311, 5.344], [3.406, 10.12, 13.453], [3.418, 4.914, 11.475], [4.741, 8.423, 7.598], [7.424, 0.488, 13.508], [9.397, 9.328, 10.388], [5.104, 2.772, 8.7], [8.187, 9.562, 13.357], [5.697, 9.625, 5.521], [1.774, 3.389, 8.055], [0.892, 5.709, 11.268], [5.662, 4.224, 6.586], [9.598, 9.691, 14.189], [3.788, 7.325, 8.354], [8.229, 9.521, 9.244], [4.465, 4.561, 24.319], [7.965, 9.813, 24.338], [6.215, 1.896, 23.223], [7.965, 0.781, 22.945], [2.722, 7.699, 21.1], [5.989, 5.226, 17.305], [6.217, 8.519, 24.707], [4.466, 3.308, 22.735], [7.969, 8.563, 22.752], [1.392, 10.222, 19.658], [4.092, 10.402, 19.82], [6.213, 5.708, 24.752], [6.212, 0.462, 24.759], [9.585, 9.004, 18.894], [4.149, 7.768, 18.671], [2.814, 6.326, 18.149], [4.587, 8.488, 20.51], [6.39, 0.616, 15.345], [1.159, 7.298, 19.031], [4.465, 0.78, 22.937], [9.932, 7.125, 17.842], [7.443, 5.266, 18.559], [4.464, 9.815, 24.334], [0.965, 0.782, 22.938], [0.965, 4.562, 24.325], [5.89, 0.755, 19.123], [4.467, 8.56, 22.751], [2.597, 1.376, 19.321], [7.964, 4.561, 24.323], [9.772, 7.179, 21.097], [2.715, 0.465, 24.755], [2.65, 1.672, 17.353], [4.592, 2.412, 18.986], [3.342, 4.868, 19.44], [2.717, 7.151, 23.232], [9.712, 3.269, 24.698], [6.085, 1.962, 21.048], [9.628, 2.018, 21.122], [4.568, 3.616, 20.566], [0.812, 8.541, 20.642], [9.718, 8.521, 24.708], [8.103, 8.416, 20.561], [7.985, 7.117, 18.932], [7.935, 1.358, 19.162], [7.966, 6.036, 22.939], [9.714, 1.899, 23.227], [9.61, 9.847, 21.144], [9.716, 7.152, 23.233], [2.717, 5.71, 24.752], [6.422, 4.418, 20.212], [1.031, 5.804, 17.126], [0.652, 2.086, 19.041], [6.514, 9.492, 19.818], [2.716, 3.269, 24.69], [0.96, 3.309, 22.741], [9.716, 0.464, 24.759], [2.715, 1.898, 23.221], [7.964, 3.309, 22.738], [3.492, 3.303, 13.494], [9.715, 5.709, 24.753], [0.967, 6.034, 22.939], [8.86, 4.01, 19.302], [0.965, 8.56, 22.751], [9.874, 0.563, 19.566], [0.965, 9.816, 24.334], [6.216, 7.152, 23.231], [6.214, 3.267, 24.692], [7.885, 2.884, 20.626], [3.521, 6.356, 16.294], [5.561, 0.412, 17.188], [4.466, 6.034, 22.934], [2.715, 8.522, 24.705], [9.006, 6.16, 12.309], [10.39, 0.126, 10.148], [8.041, 2.939, 12.904], [5.945, 7.626, 16.413], [4.4, 3.452, 16.323], [8.86, 5.586, 17.105], [10.368, 0.345, 16.571], [6.515, 6.881, 11.792], [2.833, 2.448, 21.014], [10.306, 3.066, 16.741], [2.607, 8.953, 14.201], [1.47, 6.545, 14.559], [6.756, 2.483, 15.242], [6.22, 7.401, 21.129], [2.354, 9.834, 16.711], [0.728, 4.491, 20.512]]}, "structure_after_r2SCAN": {"cell_angstrom": [10.5, 10.5, 30.0], "elements": "Si O O O O O Si Si Si O O Si O O O O Si O Si O O Si Si O O O Si O O Si O O Si Si O Si O Si O O Si Si Si O O O O O Si O O O O O O O O O Si O O O Si O Si O Si O O O Si O Hf Hf Hf O O O O O O O O O O O O Hf Hf Hf O O Hf Hf Hf O Hf Hf O Hf Hf O O O O O Hf O O O Hf Hf O Hf O O O Hf O Hf O O O O O O O O Hf O O O O O O Hf Hf Hf O Hf O O O O O O Ra Ra Ra O O Ra O Ra O Ra O O Ra Ra", "tags": "1110001011101001010110000001010001111000110010010101001010110110100101012222112221122111111211222121212111221111211122122111122222122121222111221111111111111111", "positions_angstrom": [[9.817, 6.335, 11.001], [9.05, 5.388, 9.864], [5.787, 9.178, 10.175], [1.648, 9.165, 5.619], [3.771, 7.743, 5.241], [7.476, 1.032, 5.882], [1.786, 2.563, 13.092], [8.667, 5.42, 8.295], [9.064, 9.802, 16.024], [2.158, 0.987, 12.925], [5.616, 4.55, 12.777], [5.131, 8.196, 6.028], [4.251, 0.122, 14.339], [7.151, 5.95, 8.175], [3.136, 3.356, 7.184], [7.09, 8.514, 13.68], [9.757, 3.975, 6.272], [9.78, 8.307, 16.178], [4.71, 3.02, 7.156], [4.585, 2.62, 11.264], [1.903, 4.38, 9.293], [0.182, 9.459, 6.235], [2.316, 7.725, 5.937], [6.136, 0.165, 7.904], [9.752, 8.157, 5.897], [8.655, 4.036, 7.461], [6.038, 0.501, 6.344], [3.759, 9.524, 11.961], [9.465, 2.635, 5.467], [1.859, 4.577, 10.896], [4.958, 1.707, 6.218], [1.26, 6.576, 5.518], [10.224, 6.617, 6.082], [4.176, 9.463, 10.432], [0.666, 3.032, 14.106], [5.008, 1.775, 9.984], [7.447, 9.878, 16.131], [5.891, 5.716, 7.186], [1.317, 1.88, 8.486], [0.708, 3.971, 6.99], [6.719, 10.267, 9.365], [4.278, 3.882, 12.263], [0.189, 0.71, 8.644], [9.818, 6.382, 7.654], [8.663, 9.688, 11.894], [0.458, 9.828, 7.81], [9.933, 0.17, 5.519], [6.517, 1.157, 10.202], [9.016, 1.282, 6.235], [1.416, 3.185, 11.581], [6.062, 6.858, 6.012], [3.995, 0.471, 9.773], [9.345, 1.273, 7.856], [4.539, 5.926, 8.078], [3.569, 8.04, 9.812], [2.402, 7.455, 7.547], [9.893, 7.892, 10.431], [9.585, 5.311, 5.344], [3.048, 10.156, 13.349], [3.357, 4.971, 11.41], [4.741, 8.423, 7.598], [7.158, 0.657, 13.512], [9.341, 9.422, 10.488], [5.104, 2.772, 8.7], [8.026, 9.79, 13.415], [5.697, 9.625, 5.521], [1.774, 3.389, 8.055], [0.863, 5.82, 11.196], [5.662, 4.224, 6.586], [9.333, 10.013, 14.391], [3.788, 7.325, 8.354], [8.174, 9.59, 9.333], [4.084, 4.629, 24.124], [7.584, 9.881, 24.142], [5.833, 1.964, 23.027], [7.584, 0.849, 22.75], [2.326, 7.735, 20.905], [5.484, 5.305, 17.118], [5.835, 8.587, 24.512], [4.085, 3.376, 22.539], [7.587, 8.63, 22.557], [0.97, 10.294, 19.433], [3.671, 10.442, 19.678], [5.831, 5.776, 24.557], [5.83, 0.53, 24.563], [9.054, 8.977, 18.717], [3.8, 7.82, 18.514], [2.386, 6.398, 18.07], [4.21, 8.542, 20.341], [5.991, 0.606, 15.311], [0.86, 7.643, 18.691], [4.084, 0.848, 22.742], [9.497, 7.112, 17.764], [7.028, 5.241, 18.263], [4.083, 9.883, 24.139], [0.583, 0.85, 22.743], [0.583, 4.63, 24.13], [5.464, 0.779, 18.976], [4.086, 8.628, 22.556], [2.176, 1.438, 19.141], [7.582, 4.628, 24.128], [9.429, 7.226, 20.877], [2.333, 0.533, 24.56], [2.172, 1.696, 17.17], [4.182, 2.432, 18.791], [2.967, 4.896, 19.283], [2.335, 7.218, 23.036], [9.33, 3.337, 24.503], [5.695, 2.011, 20.864], [9.207, 2.071, 20.923], [4.184, 3.647, 20.374], [0.425, 8.63, 20.451], [9.336, 8.589, 24.513], [7.704, 8.447, 20.368], [7.582, 7.028, 18.827], [7.487, 1.398, 18.956], [7.584, 6.104, 22.744], [9.333, 1.967, 23.031], [9.224, 9.902, 20.883], [9.335, 7.22, 23.038], [2.335, 5.777, 24.557], [6.032, 4.44, 19.948], [0.528, 5.623, 17.359], [0.286, 2.189, 18.95], [6.105, 9.542, 19.698], [2.335, 3.337, 24.495], [0.579, 3.376, 22.546], [9.334, 0.532, 24.564], [2.334, 1.966, 23.026], [7.583, 3.377, 22.542], [3.259, 3.321, 13.417], [9.333, 5.777, 24.558], [0.585, 6.101, 22.743], [8.464, 4.003, 18.986], [0.584, 8.627, 22.556], [9.478, 0.612, 19.254], [0.583, 9.884, 24.138], [5.834, 7.219, 23.036], [5.832, 3.335, 24.496], [7.503, 2.922, 20.382], [2.875, 6.564, 16.179], [5.065, 0.297, 17.072], [4.085, 6.102, 22.739], [2.334, 8.589, 24.51], [9.005, 6.172, 12.348], [10.399, 0.14, 10.134], [7.876, 3.196, 13.449], [5.497, 7.729, 16.359], [3.905, 3.493, 16.254], [8.375, 5.73, 16.754], [9.778, 0.396, 16.965], [6.465, 6.936, 11.871], [2.462, 2.503, 20.84], [10.116, 3.144, 16.68], [2.158, 9.015, 14.009], [0.831, 6.716, 14.474], [6.338, 2.469, 15.397], [5.828, 7.434, 20.953], [2.1, 9.707, 16.678], [0.324, 4.521, 20.318]]}, "run_times": ["melt and quench of 2 cells with the learned potential PET-MAD, 64 runs (160 atoms): 1,939 to 7,159 s each on 4 vCPUs (AMD EPYC, Intel Xeon).", "r²SCAN relaxation, 127 runs (160 atoms): 325 to 2,593 s each on 16 vCPUs (AMD EPYC, Intel Xeon).", "HSE06 single point, 4 runs (160 atoms): 514 to 801 s each on 16 vCPUs (AMD EPYC, Intel Xeon)."]}